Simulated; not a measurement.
{"about": "The threshold displacement energy is the least kinetic energy that one atom of a crystal has to be given for a defect to be left behind. It decides which ions and electrons damage the crystal in plasma etching, ion implantation and electron microscopy, and it depends strongly on the direction of the kick.", "case": "Sb, bonded to 4 Ga, in GaSb (zinc blende structure), kicked in one direction (about 3° off [1 0 0], 52° from pointing at a bonded neighbour)", "series": ["Displacing Sb, bonded to 4 Ga, in GaSb (zinc blende structure), as the kick's direction (indexed in cubic axes) changes", "Displacing an atom X, bonded to 4 A, in crystals AX of the zinc blende structure, with the kick's direction fixed (about 3° off [1 0 0], 52° from pointing at a bonded neighbour), as the crystal changes"], "method": "Born–Oppenheimer molecular dynamics in r²SCAN, in VASP (plane waves to 300 eV, the PAW files Ga, Sb, one mean-value k-point, no spin, and Gaussian smearing of 0.1 eV), in a cell of 144 atoms at the lattice constants of r²SCAN. One atom of the relaxed crystal is given the kick, and our own velocity Verlet integrator moves the atoms on VASP's forces. Friction on the half of the atoms that lie farthest from the kick stands in for the rest of the crystal. A trajectory ends once every atom is back on a site of its own element, though not necessarily its first one, or once the damage has stopped changing. What is left is then relaxed, and counts as damage if an atom is still out of place and the cell lies over 0.5 eV above the perfect one. The kick is raised in strides of 20%, or more while no atom gets far, and the first stride that leaves damage is halved. Where an atom first went over 1.8 bonds and came back, at under two thirds of the threshold, the kicks 9.5% on either side are tried too.", "limits": "The nuclei are classical and start at rest, with no thermal or zero-point motion, which would blur the threshold. The electrons stay in their lowest state without spin, so excited states and doping play no part. The cell as a whole is neutral, though a vacancy and an interstitial in it can take opposite charges. Damage counts as lasting if it's still there at the end, however small the barrier to its healing, so much of it may not survive at room temperature. A stronger kick doesn't always leave more damage, and a narrow window of damage can be missed between the kicks that were tried, or below them.", "tests_of_the_method": "The cell's size, the friction and the rules for ending a trajectory were tested without DFT, on 180 thresholds in eight classical models of Si, diamond, SiC, GaN, CdTe, quartz and MgO, against longer runs in cells of about 4,000 atoms with no friction, and with the damage relaxed in both. Of the thresholds for any damage, 60% were the same and 86% within 20%, but 8% differed by over a factor of 1.5, and those for a vacancy and an interstitial did about as well. In the same models a search in steps of 9.5% found a lower window of damage in a tenth of the cases, a median 30% lower. The PAW files' errors at short range are from two free atoms' energy in r²SCAN, in VASP at 400 eV, less that with all electrons, in PySCF. Of 24 relaxed vacancy–interstitial pairs that were drawn at random (in Al2O3, AlN, GaAs, Ge, MgO, Si3N4, SiC, SiGe, SiO2), and run for 0.5 ps at about 250 K, 24 lasted. ", "lab_check": "In tetrahedral semiconductors this method passed its check against measurements. It sets r²SCAN's least threshold for a vacancy and an interstitial, over 10 to 16 directions, against one study's least threshold for each atom, as measured by irradiation with electrons: Si in Si, 10.4 against 12.9 eV (−19%, Loferski and Rappaport, Phys. Rev. 111, 432 (1958)); Ge in Ge, 9.52 against 14.5 eV (−34%, Loferski and Rappaport, Phys. Rev. 111, 432 (1958)); C in diamond, 31.1 against 35 eV (−11%, Phys. Rev. B 14, 3690 (1976)); C in SiC (3C), 18 against 21 eV (−14%, Limoge, C. R. Physique 9, 370 (2008)); As in GaAs, 10.4 against 10 eV (+4%, Barry et al., IEEE Trans. Nucl. Sci. 37, 1726 (1990)); P in InP, 10.4 against 8 eV (+30%, Massarani and Bourgoin, Phys. Rev. B 34, 2470 (1986)); Ga in GaN, 23.7 against 19 eV (+25%, IEEE Trans. Nucl. Sci. (2002)). The median error is 19%, against a pass mark of 25%. Of the 13 pairs whose measured values differ by a factor of 1.5 or more, 11 are in the right order, against a mark of 80%, and the error in their log ratios is 32% of those ratios' size, against a mark of 50%. Our rule for an empty site was changed after InP's first results had been seen. That is 7 of the 14 atoms that were planned, and the rest were left out for their cost and their little use in chips. Indium in InP wasn't among them, as its two measurements disagree (3 to 4 eV, and 6.7), but our 10.4 eV is at least 55% over both, and with 6.7 the pairs' order would just miss its mark. Our damage may be among any element and has to last only a picosecond or less, whereas a measurement is put down to one element, and sees only defects that last far longer.", "crystal_in_r²SCAN": {"name": "GaSb (zinc blende structure)", "axes_in_which_directions_are_indexed_Å": {"a": [6.133, 0.0, 0.0], "b": [0.0, 6.133, 0.0], "c": [0.0, 0.0, 6.133]}, "volume_per_atom_Å³": 28.84, "masses_Da": {"Ga": 69.72, "Sb": 121.76}, "shortest_distance_between_the_supercell's_images_Å": 17.9, "the_struck_atom's_bonds_Å": {"Ga": [2.66, 2.66, 2.66, 2.66]}, "the_struck_atom's_Bader_charge": -0.31, "mean_Bader_charges": {"Ga": 0.31, "Sb": -0.31}}, "direction": {"name": "about 3° off [1 0 0], 52° from pointing at a bonded neighbour", "unit_vector": [0.999, 0.005, -0.052], "atoms_near_its_line": [{"element": "Ga", "ahead_Å": 1.44, "aside_Å": 2.23}, {"element": "Ga", "ahead_Å": 1.62, "aside_Å": 2.11}, {"element": "Ga", "ahead_Å": 4.52, "aside_Å": 2.33}, {"element": "Ga", "ahead_Å": 4.67, "aside_Å": 2.02}]}, "threshold_displacement_energy_in_r²SCAN": {"for_any_lasting_damage": {"eV": 12.5, "between_eV": [11.9, 13.1]}, "for_a_vacancy_and_an_interstitial": {"eV": 13.7, "between_eV": [13.1, 14.3]}, "about": "Each is the middle of the two kicks that it lies between. The second needs an empty site: one that is left over when as many sites as possible are each given an atom of their own, within 0.8 of their shortest bond, or 0.65 for an atom of another element that has a nearer site. The second is usually sought up to three times the first, or 153 eV. The first also counts switched bonds and swapped atoms, if they cost over 0.5 eV. Either counts damage among any of the crystal's elements, and not only the struck one."}, "kicks_tried_in_r²SCAN": [{"kick_eV": 6.91, "outcome": "no damage: the crystal healed", "farthest_move_of_the_struck_atom_Å": 1.87, "most_kinetic_energy_of_another_atom_eV": 0.8, "fs": 254, "steps": 41, "drift_in_energy_as_percent_of_the_kick": 0.2}, {"kick_eV": 8.29, "outcome": "no damage: the crystal healed", "farthest_move_of_the_struck_atom_Å": 2.37, "most_kinetic_energy_of_another_atom_eV": 1.2, "fs": 411, "steps": 66, "drift_in_energy_as_percent_of_the_kick": 0.2}, {"kick_eV": 9.95, "outcome": "no damage: the crystal healed", "farthest_move_of_the_struck_atom_Å": 3.14, "most_kinetic_energy_of_another_atom_eV": 1.5, "fs": 498, "steps": 81, "drift_in_energy_as_percent_of_the_kick": 0.0}, {"kick_eV": 11.9, "outcome": "no damage: the crystal healed", "farthest_move_of_the_struck_atom_Å": 3.66, "most_kinetic_energy_of_another_atom_eV": 2.7, "fs": 936, "steps": 147, "drift_in_energy_as_percent_of_the_kick": 0.3}, {"kick_eV": 13.1, "outcome": "damage with no empty site (atoms on another element's site: 1 Ga and 1 Sb)", "farthest_move_of_the_struck_atom_Å": 4.25, "most_kinetic_energy_of_another_atom_eV": 2.3, "stored_energy_eV": 1.41, "fs": 2320, "steps": 333, "drift_in_energy_as_percent_of_the_kick": -0.3}, {"kick_eV": 14.3, "outcome": "damage (empty sites: 1 Ga; atoms between sites or sharing one: 1 Ga and 2 Sb)", "farthest_move_of_the_struck_atom_Å": 4.97, "most_kinetic_energy_of_another_atom_eV": 1.2, "stored_energy_eV": 6.71, "fs": 1013, "steps": 154, "drift_in_energy_as_percent_of_the_kick": -0.3}], "course_of_the_weakest_damaging_kick_in_r²SCAN": {"kick_eV": 13.1, "columns": ["fs", "the struck atom's distance from its site, Å", "its kinetic energy, eV", "the cell's potential energy, eV"], "rows": [[7.68, 0.35, 12.54, 0.55], [10.2, 0.46, 12.14, 0.94], [15.39, 0.68, 11.12, 1.91], [23.66, 1.01, 9.32, 3.41], [35.94, 1.46, 7.3, 4.58], [53.35, 2.01, 5.75, 5.54], [76.92, 2.68, 4.36, 7.18], [119.6, 3.54, 1.18, 9.43], [172.1, 3.93, 0.09, 9.94], [254.6, 4.12, 0.2, 10.88], [382.1, 3.92, 0.26, 9.85], [574.06, 1.78, 1.99, 5.41], [864.98, 1.57, 0.51, 7.26], [1292.48, 2.34, 0.22, 6.42], [1937.48, 2.51, 0.08, 4.99]], "highest_potential_energy": {"eV": 11.03, "as_percent_of_the_kick": 84, "fs": 232.1, "the_struck_atom's_distance_from_its_site_Å": 4.05}, "most_kinetic_energy_of_another_atom": {"element": "Ga", "eV": 2.32, "fs": 517.3}, "closest_approaches_Å": {"Ga–Ga": 2.13, "Ga–Sb": 2.25, "Sb–Sb": 2.55}, "error_of_the_PAW_files_for_two_free_atoms_that_close_as_percent_of_the_kick": {"Ga–Ga": -0.1}}, "what_it_leaves_in_r²SCAN": {"kick_eV": 13.1, "the_struck_atom_ends": "on a site of Ga, 2.4 Å from its start", "empty_sites": [], "atoms_out_of_place": 2, "those_atoms": [{"atom": "another Ga (number 120)", "moved_Å": 2.58, "nearest_site": "Sb", "from_that_site_Å": 0.27, "neighbours_Å": [["Ga", 2.43], ["Ga", 2.43], ["Ga", 2.43], ["Sb", 2.71]]}, {"atom": "the struck Sb (number 1)", "moved_Å": 2.45, "nearest_site": "Ga", "from_that_site_Å": 0.21, "neighbours_Å": [["Ga", 2.71], ["Sb", 2.86], ["Sb", 2.86], ["Sb", 2.86]]}], "atoms_that_took_a_like_atom's_site": 1, "stored_energy_eV": 1.41, "stored_as_percent_of_the_kick": 11}, "what_the_weakest_kick_that_empties_a_site_leaves_in_r²SCAN": {"kick_eV": 14.3, "the_struck_atom_ends": "sharing a site of Sb with an atom of Sb, 5.3 Å from its start", "empty_sites": [{"element": "Ga", "from_the_struck_atom's_site_Å": 2.66}], "atoms_out_of_place": 3, "those_atoms": [{"atom": "the struck Sb (number 1)", "moved_Å": 5.26, "nearest_site": "Sb", "from_that_site_Å": 1.52, "from_the_nearest_empty_site_or_its_periodic_image_Å": 4.88, "shares_that_site_with_number": 27, "neighbours_Å": [["Ga", 2.63], ["Sb", 2.73], ["Ga", 2.96], ["Ga", 3.0], ["Sb", 3.3], ["Sb", 3.41], ["Sb", 3.43]]}, {"atom": "another Ga (number 0)", "moved_Å": 1.83, "nearest_site": "Sb", "from_that_site_Å": 1.18, "from_the_nearest_empty_site_or_its_periodic_image_Å": 1.83, "neighbours_Å": [["Ga", 2.56], ["Ga", 2.58], ["Sb", 2.87]]}, {"atom": "another Sb (number 27)", "moved_Å": 1.52, "nearest_site": "Sb", "from_that_site_Å": 1.52, "from_the_nearest_empty_site_or_its_periodic_image_Å": 6.01, "shares_that_site_with_number": 1, "neighbours_Å": [["Ga", 2.62], ["Sb", 2.73], ["Ga", 2.91], ["Ga", 2.96], ["Sb", 3.31], ["Sb", 3.41], ["Sb", 3.42]]}], "atoms_that_took_a_like_atom's_site": 0, "stored_energy_eV": 6.71, "stored_as_percent_of_the_kick": 47}, "energies_by_method": {"about": "Single points in VASP, without spin, on the r²SCAN structures from the kick of 13.1 eV, each less the perfect cell's energy in the same method. They show how far the methods agree on the energies behind the threshold, and aren't thresholds themselves.", "potential_energy_of_its_highest_frame": {"r²SCAN": {"eV": 11.03}, "PBEsol": {"eV": 9.27, "percent_over_r²SCAN": -15.9}, "RPBE": {"eV": 9.52, "percent_over_r²SCAN": -13.7}, "HSE06": {"eV": 11.54, "percent_over_r²SCAN": 4.6}, "with_other_settings": {"r²SCAN on four k-points": {"eV": 11.04, "percent_over_r²SCAN": 0.1}}, "the_methods_agree_on_its_sign": true}, "energy_stored_in_the_relaxed_damage": {"r²SCAN": {"eV": 1.41}, "PBEsol": {"eV": 1.23, "percent_over_r²SCAN": -13.0}, "RPBE": {"eV": 1.26, "percent_over_r²SCAN": -10.4}, "HSE06": {"eV": 1.56, "percent_over_r²SCAN": 10.6}, "with_other_settings": {"r²SCAN on four k-points": {"eV": 1.42, "percent_over_r²SCAN": 0.8}}, "the_methods_agree_on_its_sign": true}, "spin": "In r²SCAN, a start from parallel moments on the atoms around the damage finds no lower state with spin."}, "projectiles_from_r²SCAN's_threshold_for_any_damage": {"about": "The least energy with which each could hand a free atom of this element 12.5 eV, in one head-on collision. These aren't a real ion's thresholds: it loses energy on its way in and pushes on several atoms at once, but in a compound can hand on more by way of another element's atom.", "ions_eV": {"H": 384.0, "He": 101.0, "B": 41.7, "F": 26.8, "Ar": 16.8, "As": 13.3, "Xe": 12.5}, "electron_keV": 474.0}, "doubts": ["Some of these results are doubtful; see the notes after them."], "structures": {"about": "Lengths are in Å, positions are Cartesian, and atoms are counted from 0.", "primitive_cell": {"symbols": ["Ga", "Sb"], "cell": [[0.0, 3.0667, 3.0667], [3.0667, 0.0, 3.0667], [3.0667, 3.0667, 0.0]], "positions": [[3.0667, 0.0, 3.0667], [1.5333, 1.5333, 1.5333]]}, "struck_atom_of_the_primitive_cell": 1, "supercell_in_primitive_vectors": [[-5, 2, 2], [-2, 5, -1], [2, 1, -5]], "struck_atom_of_the_supercell": {"number": 1, "starts_at": [16.867, -10.733, -1.533]}, "supercell_after_the_kick_of_13.1_eV": {"symbols": ["Ga", "Sb", "Ga", "Sb", "Ga", "Sb", "Ga", "Sb", "Ga", "Sb", "Ga", "Sb", "Ga", "Sb", "Ga", "Sb", "Ga", "Sb", "Ga", "Sb", "Ga", "Sb", "Ga", "Sb", "Ga", "Sb", "Ga", "Sb", "Ga", "Sb", "Ga", "Sb", "Ga", "Sb", "Ga", "Sb", "Ga", "Sb", "Ga", "Sb", "Ga", "Sb", "Ga", "Sb", "Ga", "Sb", "Ga", "Sb", "Ga", "Sb", "Ga", "Sb", "Ga", "Sb", "Ga", "Sb", "Ga", "Sb", "Ga", "Sb", "Ga", "Sb", "Ga", "Sb", "Ga", "Sb", "Ga", "Sb", "Ga", "Sb", "Ga", "Sb", "Ga", "Sb", "Ga", "Sb", "Ga", "Sb", "Ga", "Sb", "Ga", "Sb", "Ga", "Sb", "Ga", "Sb", "Ga", "Sb", "Ga", "Sb", "Ga", "Sb", "Ga", "Sb", "Ga", "Sb", "Ga", "Sb", "Ga", "Sb", "Ga", "Sb", "Ga", "Sb", "Ga", "Sb", "Ga", "Sb", "Ga", "Sb", "Ga", "Sb", "Ga", "Sb", "Ga", "Sb", "Ga", "Sb", "Ga", "Sb", "Ga", "Sb", "Ga", "Sb", "Ga", "Sb", "Ga", "Sb", "Ga", "Sb", "Ga", "Sb", "Ga", "Sb", "Ga", "Sb", "Ga", "Sb", "Ga", "Sb", "Ga", "Sb", "Ga", "Sb"], "cell": [[12.2667, -9.2, -9.2], [12.2667, -9.2, 9.2], [-12.2667, -9.2, 9.2]], "positions": [[15.43, -12.19, -2.97], [18.3, -12.14, -0.13], [18.43, -15.36, 3.09], [16.81, -13.86, 1.6], [18.4, -18.4, 6.13], [16.85, -16.87, 4.6], [21.48, -15.35, 6.14], [19.93, -13.8, 4.63], [18.4, -21.47, 9.2], [16.87, -19.93, 7.66], [12.29, -9.2, -3.06], [10.73, -7.68, -4.59], [12.28, -12.27, 0.01], [10.75, -10.73, -1.53], [15.43, -9.3, -0.08], [13.82, -7.68, -1.51], [12.26, -15.33, 3.06], [10.73, -13.8, 1.53], [15.29, -12.21, 3.08], [13.8, -10.69, 1.51], [12.27, -18.38, 6.12], [10.73, -16.86, 4.59], [15.33, -15.33, 6.13], [13.79, -13.8, 4.59], [18.39, -12.26, 6.15], [16.86, -10.73, 4.61], [12.28, -21.46, 9.2], [10.74, -19.92, 7.67], [15.34, -18.4, 9.2], [13.8, -16.87, 7.67], [18.4, -15.34, 9.2], [16.86, -13.8, 7.67], [12.28, -24.55, 12.27], [10.76, -23.0, 10.74], [9.21, -9.21, 0.0], [7.67, -7.67, -1.53], [6.12, -15.34, 3.06], [4.6, -13.8, 1.53], [9.19, -12.28, 3.07], [7.67, -10.74, 1.53], [12.26, -9.21, 3.07], [10.74, -7.67, 1.53], [6.05, -18.48, 6.22], [4.62, -16.88, 4.61], [9.2, -15.32, 6.13], [7.65, -13.8, 4.6], [12.27, -12.26, 6.13], [10.72, -10.74, 4.6], [15.32, -9.18, 6.14], [13.79, -7.66, 4.59], [9.21, -18.34, 9.15], [7.65, -16.86, 7.63], [12.27, -15.32, 9.19], [10.73, -13.79, 7.66], [15.34, -12.26, 9.21], [13.81, -10.73, 7.67], [9.23, -21.51, 12.31], [7.75, -19.86, 10.81], [12.27, -18.4, 12.27], [10.74, -16.86, 10.74], [3.06, -12.27, 3.07], [1.54, -10.73, 1.53], [6.13, -9.21, 3.06], [4.61, -7.67, 1.53], [9.2, -6.14, 3.05], [7.66, -4.6, 1.53], [3.06, -15.36, 6.12], [1.53, -13.81, 4.6], [6.12, -12.27, 6.14], [4.59, -10.74, 4.6], [9.19, -9.2, 6.14], [7.67, -7.67, 4.59], [6.14, -15.34, 9.2], [4.59, -13.81, 7.66], [9.2, -12.27, 9.21], [7.67, -10.74, 7.67], [12.28, -9.2, 9.21], [10.74, -7.67, 7.66], [6.08, -18.36, 12.28], [4.57, -16.87, 10.7], [9.2, -15.32, 12.27], [7.66, -13.8, 10.73], [12.28, -12.25, 12.28], [10.74, -10.73, 10.73], [9.19, -18.39, 15.34], [7.66, -16.86, 13.8], [3.07, -6.13, 3.06], [1.53, -4.59, 1.54], [6.14, -3.06, 3.08], [4.6, -1.53, 1.54], [0.0, -12.27, 6.14], [-1.53, -10.72, 4.61], [3.06, -9.2, 6.12], [1.53, -7.66, 4.6], [6.09, -6.14, 6.08], [4.56, -4.57, 4.6], [0.01, -15.34, 9.19], [-1.54, -13.8, 7.67], [3.07, -12.28, 9.2], [1.54, -10.73, 7.67], [6.13, -9.21, 9.2], [4.6, -7.67, 7.66], [9.24, -6.16, 9.24], [7.76, -4.67, 7.59], [3.07, -15.34, 12.26], [1.53, -13.81, 10.73], [6.13, -12.27, 12.27], [4.6, -10.74, 10.73], [9.21, -9.21, 12.28], [7.67, -7.69, 10.73], [6.12, -15.33, 15.33], [4.59, -13.8, 13.79], [9.21, -12.26, 15.34], [7.66, -10.74, 13.8], [6.13, -18.4, 18.41], [4.6, -16.87, 16.87], [3.06, 0.0, 3.09], [1.55, 1.52, 1.53], [0.0, -6.13, 6.13], [-1.53, -4.59, 4.6], [4.45, -1.38, 7.51], [1.55, -1.56, 4.63], [-3.06, -12.27, 9.2], [-4.6, -10.73, 7.68], [0.0, -9.2, 9.19], [-1.53, -7.66, 7.66], [3.03, -6.14, 9.15], [1.53, -4.57, 7.64], [0.0, -12.27, 12.26], [-1.52, -10.73, 10.73], [3.07, -9.21, 12.26], [1.54, -7.67, 10.73], [0.0, -15.33, 15.33], [-1.54, -13.8, 13.78], [3.06, -12.26, 15.33], [1.53, -10.73, 13.8], [3.07, -15.33, 18.4], [1.53, -13.8, 16.86], [-3.07, -6.13, 9.2], [-4.61, -4.6, 7.66], [-3.06, -9.21, 12.26], [-4.59, -7.67, 10.73], [-3.05, -12.21, 15.28], [-4.63, -10.69, 13.8]]}}, "notes_on_the_results": {"doubts": ["At 13.1 eV the atoms were still rearranging when the time ran out."]}, "run_times": ["r²SCAN relaxation of the crystal's own cell in VASP (2 atoms): 38 s on 16 vCPUs (AMD EPYC).", "r²SCAN relaxation in VASP (144 atoms): 487 s on 32 vCPUs (AMD EPYC).", "a leg of a r²SCAN trajectory in VASP, 12 runs (144 atoms): 377 to 3,703 s each on 32 vCPUs (AMD EPYC, Intel Xeon).", "r²SCAN relaxation after a trajectory, in VASP, 2 runs (144 atoms): 298 to 622 s each on 32 vCPUs (AMD EPYC).", "single points in VASP (r²SCAN, PBEsol, RPBE), 3 runs (144 atoms): 134 to 274 s each on 32 vCPUs (AMD EPYC).", "single point in VASP (r²SCAN), 4 runs (144 atoms): 173 to 403 s each on 32 vCPUs (AMD EPYC).", "single points in VASP (r²SCAN, HSE06), 3 runs (144 atoms): 1,754 to 2,110 s each on 32 vCPUs (AMD EPYC, Intel Xeon).", "r²SCAN single point in VASP, with Bader's charges by critic2 (144 atoms): 167 s on 32 vCPUs (Intel Xeon)."]}